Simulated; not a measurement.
{"formula": "CoO", "space_group": "Fm-3m", "property": "the electronic and static permittivities, Born charges and optical vibrations at Γ", "method": {"name": "the dielectric response, starting from the crystal as relaxed in HSE06", "program": "our DFT code", "run_in": "HSE06", "as_run": ["Our DFT code calculated the response to a field and the vibrations at Γ by perturbation theory in HSE06, for the relaxed crystal, in its magnetic order and averaged over that order's domains. The force constants come from a coarser k-mesh than usual, on which soft polar vibrations come out too soft."], "by_quantity": ["birefringence: HSE06, of the electrons alone, at long wavelengths; in size", "refractive index: HSE06, of the electrons alone, at long wavelengths"], "in_general": "Perturbation theory gives the electronic permittivity and, except in most magnets, the Born charges. Where it can't take the ground state's functional, another stands in. Harmonic vibrations give the ions' part. Against measurements, r²SCAN's electronic permittivity was typically 5% off (HSE06's 2%), at worst 31% high or 66% low, and the top frequency 3%. Across 120 crystals, r²SCAN's static permittivity was typically 4% off below 20, and 21% above. Our DFT code gives the electrons' response and force constants. A repeat uses VASP. Our own scripts take slopes where runs give only forces or Berry phases, impose symmetry and sum rules, find the modes, and apply Gonze and Lee's formulas."}, "caution": "Some of these results are doubtful; see the notes after them.", "structure": {"cell": {"a": 4.25}, "sites": [["Co", "4a", 0, 0, 0], ["O", "4b", 0.5, 0.5, 0.5]], "relaxed_in": "HSE06", "starting_structure": "a measured one from the Crystallography Open Database"}, "values": {"electronic_permittivity": 4.92, "static_permittivity": 13.6, "refractive_index": 2.218, "birefringence": 0, "lowest_optical_vibration_at_Γ_in_cm⁻¹": 345, "highest_vibration_at_Γ_without_the_longitudinal_shift_in_cm⁻¹": 345, "highest_vibration_at_Γ_with_the_longitudinal_shift_in_cm⁻¹": 574}, "notes_on_the_results": {"notes": ["Our DFT code calculated the response to a field and the vibrations at Γ by perturbation theory in HSE06, for the relaxed crystal, in its magnetic order and averaged over that order's domains. The force constants come from a coarser k-mesh than usual, on which soft polar vibrations come out too soft.", "Electronic permittivity ε∞, with the ions held: 4.92. Well below the gap and above the vibrations, the mean gives a refractive index of 2.218.", "Born charges in e, as means over directions: Co +2.25, O −2.25.", "Static permittivity, with the ions free and the cell held: 13.6. The ions' part comes from the vibration at 345 cm⁻¹, whose kinetic energy is 79% O and 21% Co.", "Optical vibrations at Γ, without the longitudinal shift, in cm⁻¹: 345* (×3). Those marked * are infrared-active. With the field that a long polar wave brings, the highest frequency in any direction is 574 cm⁻¹."]}, "run_times": {"this_calculation": ["Our DFT code, HSE06 DFPT Γ-point phonons with their ground state (4 atoms, 500 k-points, spin-polarised): 4.0 min on 16 vCPUs (Intel Xeon).", "Our DFT code, HSE06 single point (4 atoms, 196 k-points, spin-polarised): 25 s on 16 vCPUs (Intel Xeon).", "Our DFT code, HSE06 DFPT permittivity and Born charges with their ground state (4 atoms, 196 k-points, 256-point k-mesh for the field's response in a reduced basis, 2,160-point k-mesh for the sum of the electric susceptibility, 4×4×4 k-mesh for the exact exchange in that response, spin-polarised): 12 min on 16 vCPUs (Intel Xeon).", "Together these used 4.5 vCPU-hours."]}}